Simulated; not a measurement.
{"formula": "TlH2Cl3", "space_group": "C2/c", "property": "spin–orbit splittings at the band edges", "method": {"name": "r²SCAN with spin–orbit coupling", "program": "dft", "known_error": "In our tests on 11 semiconductors with no atom heavier than tellurium, r²SCAN's split-off energies were typically 5% under the measured ones (in Carrier and Wei, arXiv:cond-mat/0403409), while its gaps are usually too narrow, and its spin splittings have had only one test against measurement (Sakano et al., arXiv:1205.3005)."}, "notes": ["The bands, and so the gap, were made self-consistent with spin–orbit coupling, with no atom moved.", "The crystal has an inversion, which with time reversal keeps every level twofold, so no band's spins are split.", "Coordinates of k are in the reciprocal axes of the conventional cell.", "The remaining notes are on the crystal's structure and ground state.", "Without spin–orbit coupling, the gap in r²SCAN of a halide of Tl or Pb is typically about 10% too narrow.", "With spin–orbit coupling a gap in r²SCAN is usually too narrow, so it needn't be nearer the real one than the gap without."], "caution": "The crystal's structure or ground state is in some doubt; see the notes after the results.", "structure": {"cell": {"a": 11.044, "b": 7.788, "c": 6.975, "beta": 113.88}, "sites": [["Tl", "4e", 0, 0.2225, 0.25], ["H", "8f", 0.1264, 0.3321, 0.733], ["Cl", "4e", 0, 0.8263, 0.25], ["Cl", "8f", 0.2021, 0.5542, 0.183]], "relaxed_in": "r²SCAN", "starting_structure": "a calculated one from the Alexandria database"}, "values": {"r²SCAN_gap_without_the_coupling_eV": 4.88, "r²SCAN_gap_with_the_coupling_eV": 4.47, "valence_top_at": "near k = (0.92, 0, −0.52)", "conduction_bottom_at": "zone-boundary point k = (0.5, 0.5, −0.5)", "valence_spin_splitting_meV": 0, "valence_spin_splitting_coefficient_α_eV_Å": 0, "conduction_spin_splitting_meV": 0, "conduction_spin_splitting_coefficient_α_eV_Å": 0}, "ground_state": {"method": "r²SCAN", "program": "dft", "energy_above_hull_meV_per_atom": 5, "magnetic_order": "none"}, "notes_on_the_results": {"notes": ["Without the coupling, neither edge is a threefold level that lies clear of the other bands, so no split-off energy is given.", "The remaining notes are on the crystal's structure and ground state.", "The crystal's relaxation moved far from the starting structure."]}, "run_times": {"this_property": ["r²SCAN+SOC single point with band energies (12 atoms, 36 k-points, with a search for the band edges over many further k-points): 10 s on 16 vCPUs (AMD EPYC)."]}}